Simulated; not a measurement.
{"formula": "SrHgGeS4", "space_group": "Ama2", "property": "electric field gradients and quadrupole couplings", "method": {"name": "r²SCAN+rVV10", "program": "dft", "known_error": "These runs use's own PAW data, which differ from the ground state's."}, "notes": ["The gradients are for atoms at rest. Vzz is the tensor's principal value of largest size. A coupling is the size of eQVzz/h, for the isotope's tabulated quadrupole moment Q (Stone, IAEA, INDC(NDS)-0833, 2021). A site's number counts its element's sites in the structure's order.", "Spin–orbit coupling is left out, which can move the gradients at and beside Hg. In our tests it moved some heavy elements' by next to nothing, and Bi's in Bi₂Se₃ by over half.", "We haven't compared a gradient at Hg with measurement, so the known error doesn't cover it.", "The remaining notes are on the crystal's structure and ground state.", "The gap in r²SCAN+rVV10 is typically 20 to 30% too narrow, by our tests."], "caution": "Some of these results are doubtful; see the notes after them.", "values": {"sites": {"Sr": {"Vzz_1e21_V_per_m2": -3.33, "asymmetry": 0.7, "isotope": "87Sr", "quadrupole_coupling_size_MHz": 24.6, "highest_NQR_line_MHz": 3.93}, "Hg": {"Vzz_1e21_V_per_m2": -27.7, "asymmetry": 0.35, "Vzz_axis": "towards a neighbouring S", "isotope": "201Hg", "quadrupole_coupling_size_MHz": 260, "highest_NQR_line_MHz": 132}, "Ge": {"Vzz_1e21_V_per_m2": -3.65, "asymmetry": 0.77, "isotope": "73Ge", "quadrupole_coupling_size_MHz": 17.3, "highest_NQR_line_MHz": 2.74}, "S1": {"Vzz_1e21_V_per_m2": -13.4, "asymmetry": 0.74, "isotope": "33S", "quadrupole_coupling_size_MHz": 22.5, "highest_NQR_line_MHz": 12.3}, "S2": {"Vzz_1e21_V_per_m2": 13.9, "asymmetry": 0.41, "isotope": "33S", "quadrupole_coupling_size_MHz": 23.4, "highest_NQR_line_MHz": 12.0}, "S3": {"Vzz_1e21_V_per_m2": 12.2, "asymmetry": 0.82, "isotope": "33S", "quadrupole_coupling_size_MHz": 20.5, "highest_NQR_line_MHz": 11.3}}}, "structure": {"cell": {"a": 10.33, "b": 10.274, "c": 6.448}, "sites": [["Sr", "4a", 0, 0, 0], ["Hg", "4b", 0.25, 0.1718, 0.449], ["Ge", "4b", 0.25, 0.285, 0.9846], ["S", "4b", 0.25, 0.0962, 0.8065], ["S", "4b", 0.25, 0.4372, 0.7479], ["S", "8c", 0.0792, 0.2732, 0.1943]], "relaxed_in": "r²SCAN+rVV10", "starting_structure": "a calculated one, made by putting other elements into a structure from the Materials Project or the Crystallography Open Database and relaxing it with the learned potential PET-OMat"}, "ground_state": {"method": "r²SCAN+rVV10", "program": "dft", "energy_above_hull_meV_per_atom": 0, "magnetic_order": "none"}, "notes_on_the_results": {"notes": ["Where the asymmetry is near 1, Vzz's sign and axis say little."]}, "run_times": {"this_property": ["r²SCAN+rVV10 single point with electric field gradients (14 atoms, 108 k-points): 54 s on 4 vCPUs (Intel Xeon)."]}}